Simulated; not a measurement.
{"formula": "Sc6Rh2Sn", "space_group": "Immm", "property": "optical response and colour of a metal", "method": {"name": "r²SCAN", "program": "dft", "known_error": "In our tests on 21 metals, its reflectance near 633 nm missed the measured one by 4 percentage points in the median, but by 19 to 28 in copper, TiN and AuAl₂, and in an earlier test by 38 in VN."}, "notes": ["The spectrum is that of independent particles, without local fields or spin–orbit coupling. The free electrons' damping isn't calculated, but taken as 0.1 eV. The transitions between bands are smeared by 0.1 eV, and their lifetimes, which would smooth peaks and dips, are left out.", "A reflectance is a flat surface's at normal incidence, and the colour is that of its mirror reflection in daylight. They and ε are means over polarisations. The film is free-standing and has that mean ε, and the sunlight is AM1.5G. The sphere is far smaller than the wavelength, and a value for a range is a mean over photon energy.", "The lowest plasmon is taken as the first energy at which ε₁ rises through zero with an ε₂ under 2, or under 5 if that zero is sharp. The strongest peak of energy loss can lie far higher. Over 8 eV ε₁ often grazes zero, so the plasmon can be many eV wide, and another zero could have counted. Its energy hasn't been tested against measurement."], "structure": {"cell": {"a": 8.867, "b": 8.969, "c": 9.648}, "sites": [["Sc", "8l", 0, 0.2912, 0.2371], ["Sc", "8m", 0.1972, 0, 0.1717], ["Sc", "8n", 0.2886, 0.3149, 0], ["Rh", "4g", 0, 0.1632, 0], ["Rh", "4i", 0, 0, 0.3632], ["Sn", "2b", 0, 0.5, 0.5], ["Sn", "2d", 0.5, 0, 0.5]], "relaxed_in": "r²SCAN", "starting_structure": "a calculated one from the Alexandria database"}, "values": {"unscreened_plasma_energy_of_free_electrons_eV": 1.54, "polarisation_of_plasmon_and_onset": "none, as they are those of the mean ε", "lowest_plasmon_eV": 13.09, "interband_onset_eV": null, "reflectance_percent": {"450 nm": 46, "550 nm": 48, "633 nm": 54, "650 nm": 54}, "permittivity_at_633_nm": {"ε1": -1.5, "ε2": 18}, "interband_ε2": {"0.5 eV": 50, "0.75 eV": 45, "1 eV": 38, "1.25 eV": 31, "1.5 eV": 25, "2 eV": 18, "3 eV": 13, "5 eV": 8.6}, "plasmonic_quality_−ε1/ε2_at_633_nm": 0.08, "colour_CIELAB": {"L*": 76, "a*": 2, "b*": 4, "C*": 4}, "sunlight_absorbed_by_an_opaque_piece_percent": 45, "daylight_through_a_10_nm_film_percent": 29, "width_of_hyperbolic_range_eV": 0.0, "absorption_of_a_small_sphere_in_water_um2_per_um3": {"400 to 700 nm": 16, "700 to 1350 nm": 5.2}, "mean_interband_ε2_from_800_to_2500_nm": 38}, "ground_state": {"method": "r²SCAN", "program": "dft", "energy_above_hull_meV_per_atom": 35, "magnetic_order": "none"}, "notes_on_the_results": {"notes": ["The free electrons' plasma energy is 1.54 eV (1.6 along a, 1.5 along b and 1.5 along c). The mean ε₁ first rises through zero at 1.57 eV, but with an ε₂ of 24 that is too damped to count as a plasmon. The lowest zero that is sharp, or has little loss, is the plasmon at 13.09 eV.", "The mean ε₂ of the transitions between bands is already over 1 at 0.3 eV, the lowest energy that is looked at, so no onset is given. A clear window, in which it stays under 1 just above the plasmon, is looked for only where the plasmon lies under 5 eV.", "At 633 nm, by axis, ε is 0.27 + 18i along a, 0.53 + 15i along b and −5.2 + 21i along c. Depending on the polarisation, it reflects 52% along a, 49% along b and 60% along c, a contrast of 11 points.", "The absorption of a small sphere of it in water has no strong, clear peak between 0.5 and 5 eV, but rises to 62 μm² per μm³ by 5 eV. The sphere's plasmon needs ε₁ near −3.5 and a small ε₂.", "From 1.12 eV to 3.48 eV, ε₁ is negative for one polarisation and positive for another, and that is the widest of several such stretches. But to count as hyperbolic it has to be larger in size than ε₂ in both, and no such range is 0.05 eV wide. Within that stretch it comes nearest at 2.60 eV, where ε is 3.4 + 12i along a, 2.1 + 14i along b and −3.8 + 14i along c."]}, "run_times": {"this_property": ["r²SCAN single point with independent-particle optics (18 atoms, 192 k-points, 48-point k-mesh for the optics, 304 bands, k·p interpolation between the k-points): 60 s on 16 vCPUs (AMD EPYC)."]}}